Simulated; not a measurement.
{"formula": "Sc2SbSe", "space_group": "Pnma", "property": "electric field gradients and quadrupole couplings", "method": {"name": "r²SCAN", "program": "dft", "known_error": "In our tests on 74 crystals, 83 quadrupole couplings of various elements lay typically 10% from the measured ones, and within 25% four times in five, though small ones can be far off."}, "notes": ["The gradients are for atoms at rest. Vzz is the tensor's principal value of largest size. A coupling is the size of eQVzz/h, for the isotope's tabulated quadrupole moment Q (Stone, IAEA, INDC(NDS)-0833, 2021). A site's number counts its element's sites in the structure's order.", "Spin–orbit coupling is left out, which can move the gradients at and beside Sb. In our tests it moved some heavy elements' by next to nothing, and Bi's in Bi₂Se₃ by over half."], "caution": "Some of these results are doubtful; see the notes after them.", "structure": {"cell": {"a": 6.841, "b": 4.03, "c": 13.578}, "sites": [["Sc", "4c", 0.1589, 0.25, 0.2434], ["Sc", "4c", 0.2594, 0.25, 0.5012], ["Sb", "4c", 0.0929, 0.25, 0.8557], ["Se", "4c", 0.4167, 0.25, 0.101]], "relaxed_in": "r²SCAN", "starting_structure": "a guess, made by putting other elements into another crystal's structure, and relaxing or resizing it with learned potentials"}, "values": {"sites": {"Sc1": {"Vzz_1e21_V_per_m2": 2.64, "asymmetry": 0.8, "isotope": "45Sc", "quadrupole_coupling_size_MHz": 14.1, "highest_NQR_line_MHz": 2.8}, "Sc2": {"Vzz_1e21_V_per_m2": -0.61, "asymmetry": 0.28, "isotope": "45Sc", "quadrupole_coupling_size_MHz": 3.24, "highest_NQR_line_MHz": 0.689}, "Sb": {"Vzz_1e21_V_per_m2": -1.45, "asymmetry": 0.03, "Vzz_axis": "at 43° to its shortest bond (to Sc)", "isotope": "121Sb", "quadrupole_coupling_size_MHz": 19.1, "highest_NQR_line_MHz": 5.73}, "Se": {"Vzz_1e21_V_per_m2": 3.1, "asymmetry": 0.74}}}, "ground_state": {"method": "r²SCAN", "program": "dft", "energy_above_hull_meV_per_atom": 0, "magnetic_order": "none"}, "notes_on_the_results": {"notes": ["Among the atoms of Sb, Vzz lies along 2 different directions.", "By Löwdin's projections, Sb's p orbital along the axis of Vzz holds 1.39 electrons, and the two across it 1.38 each on average. These counts move charge from anions to cations, so they compare only between sites with like neighbours, and to about 0.03 electron. In our tests an imbalance of under 0.2 electron followed the gradient poorly.", "At Sc1, Sc2 and Se, a coarser mesh of k-points may change the gradient by up to a quarter, or by 0.04 × 10²¹ V/m² where it is small.", "Where the asymmetry is near 1, Vzz's sign and axis say little.", "The remaining notes are on the crystal's structure and ground state.", "Learned potentials relaxed some other structures of this formula and put them higher, and DFT didn't calculate them, so one may still be lower."]}, "run_times": {"this_property": ["r²SCAN single point with electric field gradients, 2 runs (16 atoms): 16 s (240 k-points) and 25 s (504 k-points) on 16 vCPUs (AMD EPYC).", "r²SCAN single point (16 atoms, 240 k-points): 23 s on 16 vCPUs (AMD EPYC).", "Together these used 17 vCPU-minutes."]}}